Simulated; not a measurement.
{"formula": "K2Ag2PuS4", "space_group": "C2/m", "property": "band gap", "method": {"name": "HSE06, without phonons or spin–orbit coupling", "program": "dft", "known_error": "We have no test on such magnets, and in our tests on four magnetic dioxides of actinides HSE06 missed the measured gap by 0.3 eV on average."}, "notes": ["Whether the gap is direct is judged in the zone of the magnetic cell, which is twice as large as the crystal's primitive cell and folds its bands.", "HSE06 with spin–orbit coupling isn't set up here for magnets.", "Spin–orbit coupling, which is left out, splits a partly filled f shell, and may change this gap markedly.", "The remaining notes are on the crystal's structure and ground state.", "A partly filled 5f shell has several states in r²SCAN, and a calculation can end in one that is up to 0.1 eV per atom above the lowest, with another gap and another ranking of the magnetic orders.", "r²SCAN puts the filled 5f levels of plutonium too high and the empty ones too low, so the real gap may be much wider than r²SCAN's.", "r²SCAN can choose the wrong magnetic order, or give one to a crystal that really has none."], "caution": "The crystal's structure or ground state is in some doubt; see the notes after the results.", "structure": {"cell": {"a": 14.947, "b": 4.109, "c": 7.634, "beta": 110.82}, "sites": [["K", "4i", 0.1358, 0, 0.5665], ["Ag", "4i", 0.3198, 0, 0.02], ["Pu", "2a", 0, 0, 0], ["S", "4i", 0.1927, 0, 0.1945], ["S", "4i", 0.4912, 0, 0.2351]], "relaxed_in": "r²SCAN", "starting_structure": "a calculated one from the Alexandria database"}, "values": {"band_gap_eV": 1.16, "gap_type": "indirect", "least_direct_gap_eV": 1.35, "band_gap_with_spin_orbit_eV": null}, "ground_state": {"method": "r²SCAN", "program": "dft", "energy_above_hull_meV_per_atom": 0, "band_gap_eV": 0.49, "band_gap_with_spin_orbit_eV": 0.39, "magnetic_order": "antiferromagnetic", "kind_of_order_is_decided_in_this_method": false}, "notes_on_the_results": {"notes": ["The remaining notes are on the crystal's structure and ground state.", "The ground state's moments on plutonium are the spins alone, without the orbital moments that spin–orbit coupling brings. The real moments on plutonium, and their order, may be quite different, or they may vanish.", "The magnetic order is undecided, since the lowest states are too close to rank with confidence."]}, "run_times": {"this_property": ["HSE06 single point with band energies (18 atoms, 25 k-points, bands at 5 k-points, spin-polarised): 7.0 min on 16 vCPUs (AMD EPYC).", "PBEsol+U single point, 2 runs (18 atoms, 12 k-points, spin-polarised): 27 to 49 s each on 4 vCPUs (Intel Xeon).", "PBEsol+U search for the lowest filling of the orbitals (18 atoms, 12 k-points, spin-polarised, light settings): 7.5 min on 4 vCPUs (Intel Xeon).", "HSE06 single point with band energies, with its SCF unconverged, 2 runs (18 atoms, 25 k-points, bands at 5 k-points, spin-polarised): 4.6 to 6.1 min each on 16 vCPUs.", "Together these used 5.3 vCPU-hours."]}}